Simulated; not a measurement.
{"formula": "ZrTi5Al3", "space_group": "P6_3/mcm", "property": "barrier to an atom's migration", "of": {"atom": "Ti", "mechanism": "interstitial", "path": "the easiest"}, "method": {"name": "r²SCAN in a supercell, on paths from nudged elastic bands in the learned potential PET-OMat", "program": "The DFT code, with UPET 0.3.1 and ASE 3.30 for the paths", "known_error": ""}, "notes": ["The barrier is the least energy, above the lowest form of one isolated interstitial, at which the hops that were found join into an endless path. The energy to make the interstitial, its binding to other defects, and zero-point motion are left out.", "The supercell has 54 atoms and repeats every 9.8 Å, with the crystal's lattice held. The interstitial is neutral, since the crystal is a metal.", "The potential's own figures and the hops' lengths come from structures that the learned potential PET-OMat relaxed and DFT didn't. The potential was trained on PBE.", "For such a defect a potential can be much farther from DFT than for a simple ion in a salt. PET-OMat takes no spins as input, and learned mostly from parallel ones.", "An element's sites are numbered in the order in which the structure lists them.", "The search follows a limited number of forms and hops, and can miss a lower path.", "Fixed settings of the search for hops, unless a run says otherwise: BFGS relaxes the defect's forms to 0.015 eV/Å or for 150 steps, whichever comes first. Each hop is first relaxed halfway along, in up to 5 of the roomiest ways past the atoms in between. Only hops that may bear on a barrier, and a few more, get a band, by one of those ways. Another way gets one only if its middle lies below that band's top, so a lower way can be missed. A band starts with 5 to 9 images between its ends, and has springs of 1 eV/Å² and the improved tangent. FIRE moves it to 0.3 eV/Å or for 25 steps, and then, with its top image climbing and looser limits for the others, to 0.04 eV/Å or for 80 steps. A band that passes a resting place is split there. A top image that hasn't settled is then moved on its own, by BFGS. A hop is given up if its ends relax to other places, if over 0.12 eV/Å is left on its top image, or if an atom jumps over 2.2 Å between images. In a larger cell BFGS relaxes each form and saddle to 0.01 eV/Å or for 110 steps, with a saddle kept from moving along its unstable mode, or along its band if none is found. It counts as lost there if its fastest atom's distance to one of its 4 nearest neighbours changes by over 0.3 Å. Any band still running 120 minutes into the search is stopped, and so is any relaxation at 180 minutes.", "Fixed settings of the denser bands in PET-OMat: up to 12 hops that still have no saddle, and may decide the easiest path or the barrier that was asked for, get such bands from two starts, and keep the lower. Those have 7 to 35 images between their ends, whatever number the run has set, and springs of 5 eV/Å². FIRE moves them whole for up to 250 steps, and only then do their top images climb, by BFGS. They are given up 220 minutes into the search, and in this potential the search's other two limits on time are 180 minutes longer than usual.", "Fixed settings of DFT's correction of a hop: it takes up to 10 quasi-Newton steps, which start from the potential's force constants and move no atom over 0.2 Å. They end once the next is predicted to change the energy by under 0.02 eV, or 0.06 after the last that is allowed, and that change is added. A saddle whose first forces reach 0.15 eV/Å (rms) is also tested by a step off it, if any step is left."], "caution": "Some of these results are doubtful; see the notes after them.", "values": {"barrier_eV": 0.16, "path_crosses_the_crystal": "along c", "hops_calculated_in_DFT": [{"between": "form B and form A", "atoms_move_by_Å": [1.63, 1.11, 1.07], "saddle_above_the_lowest_form_eV": 0.16}], "energy_above_the_lowest_form_eV": {"form B": 0.0, "form A": 0.15}, "neighbours_of_the_atom_that_moves_farthest": {"at_the_limiting_saddle": "1 Ti at 2.04 Å and 3 Al at 2.44 to 2.66 Å", "nearest_other_atom_there": "Ti at 2.52 Å"}, "by_the_learned_potential_alone": {"barrier_without_size_correction_eV": 0.2, "energies_along_the_limiting_hop_without_size_correction_eV": [0.11, 0.18, 0.2, 0.16, 0.11, 0.04, 0.0], "limiting_hop_bows_by_Å": 0.1}}, "structure": {"cell": {"a": 7.973, "c": 5.638}, "sites": [["Zr", "2b", 0, 0, 0], ["Ti", "4d", "1/3", "2/3", 0], ["Ti", "6g", 0.3378, 0, 0.25], ["Al", "6g", 0.6644, 0, 0.25]], "relaxed_in": "r²SCAN", "starting_structure": "a calculated one from the Alexandria database"}, "ground_state": {"method": "r²SCAN", "program": "dft", "energy_above_hull_meV_per_atom": 34, "magnetic_order": "antiferromagnetic"}, "notes_on_the_results": {"notes": ["Those differ slightly, which adds to the error of any difference between the runs, and can by itself fail a check.", "As the potential relaxes it in this supercell, without DFT, the interstitial can rest in several forms. Form A is a pair of Ti atoms 2.11 Å apart, in place of one on a site of Ti1. Form B, which is 0.11 eV higher, is a pair of Ti atoms 2.32 Å apart, in place of one on a site of Ti2. Form C, which is 0.50 eV higher, is a pair of Ti atoms 2.05 Å apart, in place of one on a site of Ti2.", "The potential's figures are counted from its own lowest form, which it puts 0.11 eV below the one that is lowest in r²SCAN.", "The barrier isn't corrected for the strain between the defect and its periodic copies, which is often worth 0.1 eV. The potential's correction, from a cell of 216 atoms (16.9 Å), wasn't applied, since the potential misses r²SCAN's energy for a form or saddle here by over 0.2 eV. The potential's own barrier is about the same in both cells, at 0.20 and 0.23 eV.", "The supercell's net moment is 2.8 μB with the interstitial at rest, and 2.1 at the saddle, where the moving Ti has 0.1. Each was started from one pattern of spins, and other states of the spins or orbitals, which weren't searched, could shift the barrier. Hops that differ only in the spins of their two sites count as one, so another of them may be lower.", "On the potential's interstitial and saddle, r²SCAN found forces of 0.12 eV/Å (rms). Relaxing them in r²SCAN moved atoms by up to 0.12 Å. That took 1 step for the interstitial and 1 step for the saddle.", "Of 9 candidate hops, the potential has a finished band for 5. The search dropped 4 of the 9 beforehand, for lying over about 5 eV halfway or for sliding to another resting place. With no correction for the cell's size, it has the limiting hop's top at 0.20 eV. The lowest hops that this calculation left to the potential are one from form A to form A, in which the interstitial only turns in place, 2 atoms moving by 1.20 and 1.15 Å, with its top at 0.28 eV; one from form A to form C, in which 3 atoms move, but not in step, by 1.33, 1.04 and 1.04 Å, at 0.57 eV.", "No barrier is given for all three directions, since DFT didn't settle the saddle in 10 steps from the learned potential's structure.", "In the supercell the potential has 0.20 eV for the saddle that limits its own easiest path, and on the same structures, with no atom moved, a second potential, MACE-MPA-0, has 0.11 eV.", "The remaining notes are on the crystal's structure and ground state.", "DFT often gives a metal weak moments that the real one lacks, so this one's may not be real."]}, "run_times": {"this_property": ["The learned potential PET-OMat, relaxations and nudged elastic bands for an interstitial's hops, then single points of the smaller cell in MACE-MPA-0 (55 atoms, at least 5 paths, minima and saddles relaxed again with 217 atoms): 18 min on 16 vCPUs (Intel Xeon).", "The learned potential PET-OMat, finite-difference Hessian to precondition DFT's steps, 3 runs (55 atoms): 21 to 22 s each on 4 vCPUs (AMD EPYC), summing to 64 s.", "r²SCAN single point, 3 runs (55 atoms, 54 k-points, spin-polarised): 3.4 to 9.8 min each on 16 vCPUs, summing to 20 min.", "r²SCAN single point, 3 runs (55 atoms, 54 k-points, spin-polarised): 85 min to 2.8 h each on 32 vCPUs (Intel Xeon), summing to 6.0 h.", "r²SCAN single point, with its SCF unconverged, 2 runs (55 atoms, 54 k-points, spin-polarised): 29 to 47 min each on 16 vCPUs (AMD EPYC).", "Together these used 223 vCPU-hours."]}}